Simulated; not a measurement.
{"formula": "Mg2SbN3", "space_group": "Cmc2_1", "property": "point defect", "of": {"defect": "N on Sb's site"}, "method": {"name": "HSE06 supercell at one k-point, with the atoms held where r²SCAN left them after a search in PBEsol, and corrected for its size", "program": "VASP 6.6.1, with our DFT code for the band gap and the permittivities, and pydefect 0.10.1 for the correction", "known_error": "This sort of defect wasn't checked systematically, but donors' levels deeper than 0.1 eV were 0.3 eV from measured ones on average, and anion vacancies' 0.5 eV; it binds localised holes less deeply than our study in r²SCAN, by up to 2 eV in the widest gaps."}, "notes": ["Charges from +2 to −2 were calculated, in a supercell of 72 atoms whose images lie 10.3 Å apart. There, at one mean-value k-point, away from Γ, VASP relaxed 19 defect structures with PBEsol, and then, with r²SCAN, the best at each charge that the defect held. A relaxation stops, often at its first step in the second functional, once it is predicted to gain under 4 meV more in the first or 8 meV in the second, and that gain is counted. One that runs out of steps may have up to 50 meV left. The size correction (after Kumagai and Oba) uses a static permittivity of 8.1 to 10.4 by axis.", "An electron that might trap itself beside it wasn't sought. Only the nearest neighbours are listed, so longer bonds may be left out.", "The remaining notes are on the crystal's structure and ground state.", "The gap in r²SCAN is typically 20 to 30% too narrow, by our tests."], "caution": "Some of these results are doubtful; see the notes after them.", "values": {"host_band_gap_eV": 2.7, "stable_charges": [1, 0], "transition_levels": [{"charges": "+1/0", "above_valence_band_eV": 0.71, "below_conduction_band_eV": 1.99}]}, "structure": {"cell": {"a": 10.257, "b": 5.897, "c": 5.357}, "sites": [["Mg", "8b", 0.1703, 0.1622, 0], ["Sb", "4a", 0, 0.3244, 0.4942], ["N", "4a", 0, 0.347, 0.8752], ["N", "8b", 0.1606, 0.1745, 0.3893]], "relaxed_in": "r²SCAN", "starting_structure": "a calculated one from the Materials Project"}, "ground_state": {"method": "r²SCAN", "program": "our DFT code", "energy_above_hull_meV_per_atom": 0, "magnetic_order": "none"}, "notes_on_the_results": {"notes": ["VASP then ran HSE06 on five of the defect's structures and on the perfect cell, with the atoms held. Those are the states that were stable in r²SCAN or might become so, and the hybrid hasn't tested any other charge. The valence-band top is the perfect cell's highest level, moved by r²SCAN's step from its k-point to the true top, and the gap of 2.7 eV is HSE06's by our DFT code. These values leave out spin–orbit coupling, which hardly changes the ground state's gap.", "As the Fermi level rises through the gap, the defect's charge goes from +1 to 0. (+1/0) lies 0.71 eV above the valence-band top and 1.99 eV below the conduction-band bottom. No negative state was found to be stable in the gap (though the crossing (0/−2) lies only 0.08 eV inside the conduction band).", "Counting from the valence-band top, the study from r²SCAN's energies, in the same gap, has (+1/0) at 1.07 eV; (0/−2) at 2.68 eV. That study's energy at a charge of +1 isn't plain r²SCAN's, whose self-interaction tends to spread a carrier. The trapped hole's energy is taken from its orbital, as calculated in the same structure without that carrier.", "At a charge of 0, it has 3 N at 1.32 to 1.54 Å, where Sb had 4 N at 1.95 to 2.05 Å (of which 1 N is now 3.34 Å away), and lies 0.5 Å off the site, and one N atom has moved 0.8 Å away from the defect's site. At a charge of +1, with one unpaired electron and 91% of the atoms' spin on three N, it has 3 N at 1.30 to 1.42 Å, where Sb had 4 N at 1.95 to 2.05 Å (of which 1 N is now 3.36 Å away), and lies 0.5 Å off the site, and 3 N atoms have moved 0.6 to 0.8 Å off their sites.", "At a charge of −2, HSE06 leaves a force of 1.0 eV/Å, net of any in the perfect cell, on an atom of a localised state that misses being stable by 0.15 eV, so that state might gain up to some tenths of an eV by relaxing. With self-interaction taken out, the study in r²SCAN traps a hole 1.07 eV from the valence-band top, at a charge of +1. Methods can differ by half an eV or more on such a carrier, even on one structure.", "HSE06 often makes so wide a gap too narrow, by a few tenths of an eV or, in the widest, by over 2 eV, so levels may lie further from one edge or both than is given, and one just inside the true gap may be missed.", "The remaining notes are on the crystal's structure and ground state.", "An estimate puts this formula's other structure higher. It rests on a stored DFT result in our DFT code's r²SCAN+rVV10, shifted by a fit to the scale of our DFT code's r²SCAN. Only the shift depends on a structure that a learned potential relaxed."]}, "run_times": {"this_property": ["Our DFT code, r²SCAN single point (12 atoms, 72 k-points): 8 s on 4 vCPUs (AMD EPYC).", "Our DFT code, HSE06 single point with band energies (12 atoms, 64 k-points, bands at 2 k-points): 38 s on 16 vCPUs (AMD EPYC).", "Our DFT code, r²SCAN single point with band energies (12 atoms, 150 k-points, bands at 4 k-points): 11 s on 4 vCPUs (AMD EPYC).", "Our DFT code, r²SCAN DFPT Γ-point phonons, permittivity and Born charges with their ground state (12 atoms, 96 k-points, further k-points of its own for the field's response): 3.0 min on 4 vCPUs (Intel Xeon Platinum 8488C).", "pydefect, finite-size charge corrections, 31 runs: 2 to 4 s each on 4 vCPUs (AMD EPYC), summing to 76 s.", "Its runs, timed or not, include those on the perfect crystal, and the semilocal search for the defect's structures."]}}